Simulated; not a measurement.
{"formula": "SrCaCuO3", "space_group": "Imm2", "property": "dielectric response", "method": {"name": "r²SCAN finite displacements for the vibrations and the Born charges, by forces and Berry phases, and HSE06 perturbation theory for the electronic permittivity, at 0 K, in its magnetic order and averaged over that order's domains", "program": "dft", "known_error": "In our tests of this method on magnetic insulators in which HSE06 gave a value, most of them with a U, the electronic permittivity was typically 5% from the measured one (12 crystals, whose mean errors reached 10%), and the static one typically 7% (15, many measured at room temperature, whose mean errors reached 21%)."}, "notes": ["Perturbation theory here doesn't take r²SCAN with spin, so the electronic permittivity is HSE06's, on the same structure.", "The indices and the reflectance, at normal incidence, hold well below the gap and above the vibrations, and the polarisability is by Clausius and Mossotti's relation. A single permittivity is a mean over directions, and the single index and the reflectance follow from the mean electronic permittivity. The principal indices are listed lowest first, and the birefringence is their spread.", "Tensors have x along a and y in the plane of a and b, and a Born tensor is that of the atom at its site's listed position, with a row for each direction of the field. An element's sites are numbered in the structure's order.", "The listed frequencies are harmonic, at Γ and transverse, with each degenerate set given once. Stability away from Γ wasn't calculated.", "The static permittivity is for a cell that keeps its shape, so it leaves out any part from a piezoelectric strain.", "The remaining notes are on the crystal's structure and ground state.", "r²SCAN can choose the wrong magnetic order, or give one to a crystal that really has none."], "caution": "Some of these results are doubtful; see the notes after them.", "structure": {"cell": {"a": 3.383, "b": 3.858, "c": 12.383}, "sites": [["Sr", "2a", 0, 0, 0], ["Ca", "2a", 0, 0, 0.2963], ["Cu", "2a", 0, 0, 0.6493], ["O", "2a", 0, 0, 0.4892], ["O", "2a", 0, 0, 0.8042], ["O", "2b", 0, 0.5, 0.6551]], "relaxed_in": "r²SCAN", "starting_structure": "a calculated one from the Materials Project"}, "values": {"static_permittivity": 14.3, "electronic_permittivity": 4.19, "ionic_permittivity": 10.1, "refractive_index": 2.05, "principal_refractive_indices": [1.879, 2.047, 2.205], "birefringence": 0.326, "reflectance_below_the_gap": 0.118, "electronic_polarisability_Å3_per_formula_unit": 9.95, "static_permittivity_tensor": [[17.5, 0, 0], [0, 14.9, 0], [0, 0, 10.5]], "electronic_permittivity_tensor": [[3.53, 0, 0], [0, 4.86, 0], [0, 0, 4.19]], "born_charges_e": [{"site": "Sr", "mean": 2.48, "tensor": [[2.54, 0, 0], [0, 2.36, 0], [0, 0, 2.55]]}, {"site": "Ca", "mean": 2.42, "tensor": [[2.49, 0, 0], [0, 2.25, 0], [0, 0, 2.52]]}, {"site": "Cu", "mean": 1.47, "tensor": [[0.14, 0, 0], [0, 2.49, 0], [0, 0, 1.77]]}, {"site": "O1", "mean": -2.23, "tensor": [[-1.87, 0, 0], [0, -2.04, 0], [0, 0, -2.76]]}, {"site": "O2", "mean": -2.12, "tensor": [[-1.76, 0, 0], [0, -1.92, 0], [0, 0, -2.68]]}, {"site": "O3", "mean": -2.03, "tensor": [[-1.54, 0, 0], [0, -3.14, 0], [0, 0, -1.4]]}], "infrared_active_frequencies_cm-1": [115, 145, 155, 173, 183, 223, 250, 266, 307, 307, 350, 399, 441, 541, 584], "permittivity_that_each_adds": [3.0, 0.26, 0.01, 2.0, 0.2, 0.6, 0.1, 0.37, 1.09, 0.32, 0.72, 0.76, 0.17, 0.21, 0.31], "other_optical_frequencies_cm-1": [], "highest_polar_longitudinal_frequency_cm-1": 660}, "ground_state": {"method": "r²SCAN", "program": "dft", "energy_above_hull_meV_per_atom": 20, "magnetic_order": "antiferromagnetic"}, "notes_on_the_results": {"notes": ["Of the 10.1 that the ions add to the mean permittivity, 3.00 comes from the vibration at 115 cm⁻¹ (kinetic energy 79% O and 11% Sr), 2.00 from that at 173 cm⁻¹ (37% Ca, 30% Cu, 20% O and 12% Sr) and 1.09 from that at 307 cm⁻¹ (82% O and 11% Cu). The polar vibrations' mean frequency, weighted by what each adds and taken over inverse squares, is 167 cm⁻¹.", "The lowest optical vibration's kinetic energy is 79% O and 11% Sr, and the highest one's 88% O and 12% Cu.", "Where the gap without exact exchange is narrow or closed, as it is here, HSE06's electronic permittivity can be far off.", "Whether it has a gap depends on its magnetic state, since it is a metal in at least one other that was tried.", "For comparison, the crystal was relaxed again and calculated wholly in PBEsol, with a U of 7 eV on Cu. Its volume there is 1.3% smaller. Its gap on the k-mesh is then 1.26 eV. That gives a mean electronic permittivity of 6.57 and a static one of 18.3, with the lowest vibration at 100 cm⁻¹. That relaxation, and any run in PBEsol with phonons or Berry phases, count in this record's times, but not in its values.", "The remaining notes are on the crystal's structure and ground state.", "Without a U, the gap in r²SCAN of a compound with moments on an open d shell can be several times too narrow."]}, "run_times": {"this_property": ["r²SCAN finite-difference Γ-point phonons with their ground state (12 atoms, 144 k-points, spin-polarised): 5.7 min on 16 vCPUs (Intel Xeon).", "r²SCAN single point with Berry-phase polarisation, 19 runs (12 atoms, 8×8×8 k-mesh, spin-polarised): 26 s to 1.8 min each on 16 vCPUs, summing to 23 min.", "HSE06 single point (12 atoms, 60 k-points, spin-polarised): 38 s on 16 vCPUs (Intel Xeon).", "HSE06 DFPT permittivity and Born charges with their ground state (12 atoms, 60 k-points, further k-points of its own for the field's response, spin-polarised): 6.3 min on 32 vCPUs (Intel Xeon).", "PBEsol+U single point, 5 runs (12 atoms, spin-polarised): from 10 s (32 k-points, light settings) to 58 s (256 k-points) on 4 vCPUs (Intel Xeon), summing to 2.1 min.", "PBEsol+U search for the lowest filling of the orbitals, 2 runs (12 atoms, 20 k-points, spin-polarised, light settings): 8 to 18 s each on 4 vCPUs (Intel Xeon).", "PBEsol+U relaxation (12 atoms, 60 k-points, spin-polarised, 5 steps): 20 s on 16 vCPUs (Intel Xeon).", "PBEsol+U single point with band energies, 3 runs (12 atoms, 256 k-points, spin-polarised): from 8 s (bands at 44 k-points) to 31 s (bands at 84 k-points) on 16 vCPUs, summing to 52 s.", "PBEsol+U DFPT Γ-point phonons, permittivity and Born charges with their ground state (12 atoms, 144 k-points, further k-points of its own for the field's response, spin-polarised): 1.9 min on 16 vCPUs (Intel Xeon).", "Together these used 12 vCPU-hours."]}}